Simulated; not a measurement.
{"formula": "VC10N2H8F3", "space_group": "I222", "property": "altermagnetism and spin splitting", "method": {"name": "r²SCAN+rVV10", "program": "dft", "known_error": "Its classing of a given order agreed with a second analysis for all 137 antiferromagnets in our tests, so it is as sure as the calculated order and structure."}, "notes": ["The remaining notes are on the crystal's structure and ground state.", "Without a U, the gap in r²SCAN+rVV10 of a compound with moments on an open d shell can be several times too narrow.", "r²SCAN+rVV10 can choose the wrong magnetic order, or give one to a crystal that really has none."], "values": {"is_altermagnet": false, "largest_spin_moment_within_a_sphere_μB": 1.39}, "structure": {"cell": {"a": 3.846, "b": 10.69, "c": 11.283}, "sites": [["N", "4i", 0, 0, 0.1877], ["H", "8k", 0.1985, 0.1888, 0.4164], ["H", "8k", 0.1913, 0.1794, 0.1954], ["V", "2a", 0, 0, 0], ["C", "4i", 0, 0, 0.4348], ["C", "8k", 0.1066, 0.1008, 0.2487], ["C", "8k", 0.1069, 0.1054, 0.3712], ["F", "2b", 0.5, 0, 0], ["F", "4g", 0, 0.1743, 0]], "relaxed_in": "r²SCAN+rVV10", "starting_structure": "a measured one from the Crystallography Open Database"}, "ground_state": {"method": "r²SCAN+rVV10", "program": "dft", "energy_above_hull_meV_per_atom": 182, "magnetic_order": "antiferromagnetic"}, "notes_on_the_results": {"notes": ["In the calculated order, spins are opposed in all of the V–V pairs at 3.85 Å. The real crystal's pattern can be another.", "It isn't an altermagnet, since a translation takes one spin's atoms to the other's, which makes the two spins' bands the same at every k-point. None of the orders that were searched is one."]}}